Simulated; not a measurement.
{"formula": "Ba3In2MoO9", "space_group": "P-3m1", "property": "spin–orbit splittings at the band edges", "method": {"name": "r²SCAN with spin–orbit coupling", "program": "dft", "known_error": "In our tests on 11 semiconductors with no atom heavier than tellurium, r²SCAN's split-off energies were typically 5% under the measured ones (in Carrier and Wei, arXiv:cond-mat/0403409), while its gaps are usually too narrow, and its spin splittings have had only one test against measurement (Sakano et al., arXiv:1205.3005)."}, "notes": ["The bands, and so the gap, were made self-consistent with spin–orbit coupling, with no atom moved.", "The crystal has an inversion, which with time reversal keeps every level twofold, so no band's spins are split.", "The remaining notes are on the crystal's structure and ground state.", "The gap in r²SCAN is typically 20 to 30% too narrow, by our tests."], "caution": "The crystal's structure or ground state is in some doubt; see the notes after the results.", "structure": {"cell": {"a": 5.888, "c": 7.204}, "sites": [["Ba", "1a", 0, 0, 0], ["Ba", "2d", "1/3", "2/3", 0.3145], ["In", "2d", "1/3", "2/3", 0.8326], ["Mo", "1b", 0, 0, 0.5], ["O", "3e", 0.5, 0, 0], ["O", "6i", 0.1552, 0.8448, 0.6521]], "relaxed_in": "r²SCAN", "starting_structure": "a calculated one from the Materials Project"}, "values": {"r²SCAN_gap_without_the_coupling_eV": 2.04, "r²SCAN_gap_with_the_coupling_eV": 2.01, "valence_top_at": "Γ", "conduction_bottom_at": "L", "valence_spin_splitting_meV": 0, "valence_spin_splitting_coefficient_α_eV_Å": 0, "conduction_spin_splitting_meV": 0, "conduction_spin_splitting_coefficient_α_eV_Å": 0}, "ground_state": {"method": "r²SCAN", "program": "dft", "energy_above_hull_meV_per_atom": 8, "magnetic_order": "none"}, "notes_on_the_results": {"notes": ["Without the coupling, the valence edge at Γ has three levels within 276 meV. With it, the second pair of levels there lies 45 meV lower than the first, and the third 300 meV lower. The closest fit to one threefold level has a split-off energy of 62 meV. That doesn't count as a value, since unrelated levels can fit an energy so far under their spread by chance.", "Without the coupling, the conduction edge isn't a threefold level that lies clear of the other bands, so it gets no split-off energy.", "The remaining notes are on the crystal's structure and ground state.", "The crystal lies 8 meV per atom above another structure of this formula, one built by analogy with a form of Ba₃In₂WO₉, in space group Immm."]}, "run_times": {"this_property": ["r²SCAN+SOC single point with band energies (15 atoms, 4×4×4 k-mesh, with a search for the band edges over many further k-points): 11 s on 16 vCPUs (AMD EPYC)."]}}